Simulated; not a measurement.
{"formula": "PuHBr4", "space_group": "P-1", "property": "effective masses", "method": {"name": "r²SCAN+rVV10 without spin–orbit coupling or phonons, as the bare bands' conductivity masses, averaged over each edge's carriers at 300 K", "program": "The DFT code and BoltzTraP2 26.3.1"}, "notes": ["A carrier's mass is the harmonic mean over directions.", "The distance to the next band is the least at one k-point, among the states within 0.1 eV of the edge.", "A density-of-states mass is that of one band with both spins which would hold as many carriers.", "The moments are held in their order, which a real crystal may have lost at 300 K. Another order, even of nearly the same energy, can halve or double a heavy mass.", "Values are capped at 50 mₑ. A heavier mass is only rough, and the interpolation's noise can make it far too light.", "In reality an actinide's 5f bands are much changed by spin–orbit coupling and by correlation, which are left out, so the figures for any edge that is made of them are only a rough guide.", "Coordinates of k are in the reciprocal axes of the conventional cell.", "The remaining notes are on the crystal's structure and ground state.", "A partly filled 5f shell has several states in r²SCAN, and a calculation can end in one that is up to 0.1 eV per atom above the lowest, with another gap and another ranking of the magnetic orders. An order of the 5f electrons can distort a crystal far more here than it really does: in our tests it strained a cubic one by 3.5%.", "r²SCAN puts the filled 5f levels of plutonium too high and the empty ones too low, so the real gap may be much wider than r²SCAN's, as it was by 1.5 to 2 eV in our tests of three dioxides.", "With spin–orbit coupling a gap in r²SCAN+rVV10 is usually too narrow, so it needn't be nearer the real one than the gap without.", "r²SCAN+rVV10 can choose the wrong magnetic order, or give one to a crystal that really has none."], "caution": "Some of these results are doubtful; see the notes after them.", "structure": {"cell": {"a": 6.274, "b": 7.352, "c": 7.966, "alpha": 92.28, "beta": 90.85, "gamma": 95.19}, "sites": [["Pu", "2i", 0.0067, 0.2451, 0.364], ["H", "2i", 0.4844, 0.7387, 0.8777], ["Br", "2i", 0.2464, 0.5946, 0.3787], ["Br", "2i", 0.2507, 0.0942, 0.6263], ["Br", "2i", 0.2714, 0.5971, 0.8832], ["Br", "2i", 0.2767, 0.1038, 0.1166]], "relaxed_in": "r²SCAN+rVV10", "starting_structure": "a calculated one from the Alexandria database"}, "values": {"electron_mass_mₑ": 9.8, "electron_masses_by_direction_mₑ": {"at 16° from the normal to the ac plane": 3.9, "at 16° from a": 21, "normal to the ab plane": "over 50"}, "electron_mass_within_layers_mₑ": 6.6, "electron_density_of_states_mass_mₑ": 7.0, "effective_density_of_conduction_states_at_300_K_per_cm3": 4.6e+20, "conduction_bottom_at": "zone-boundary point k = (0.5, 0, −0.5)", "distance_to_the_next_conduction_band_of_its_spin_eV": 0.01, "distance_to_the_conduction_bottom_of_the_other_spin_eV": 1.69, "hole_mass_mₑ": "over 50", "hole_masses_by_direction_mₑ": {"at 7° from b": 48, "at 12° from [101]": "over 50", "at 11° from [10−1]": "over 50"}, "hole_mass_within_layers_mₑ": "over 50", "hole_density_of_states_mass_mₑ": 17, "effective_density_of_valence_states_at_300_K_per_cm3": 1.7e+21, "valence_top_at": "Γ", "distance_to_the_next_valence_band_of_its_spin_eV": 0.0, "distance_to_the_valence_top_of_the_other_spin_eV": 1.71}, "ground_state": {"method": "r²SCAN+rVV10", "program": "dft", "energy_above_hull_meV_per_atom": 57, "magnetic_order": "ferromagnetic", "kind_of_order_is_decided_in_this_method": false}, "notes_on_the_results": {"notes": ["Electrons, whose edge lies at the zone-boundary point k = (0.5, 0, −0.5): 3.93 mₑ at 16° from the normal to the ac plane, 21.1 at 16° from a and 310 normal to the ab plane, with a harmonic mean of 9.84. Within the layers the mass runs from 3.93 mₑ at 16° from the normal to the ac plane to 21.1 at 16° from a, with a harmonic mean of 6.63. Their density-of-states mass, that of one band with both spins which would hold as many carriers as all their valleys do, is 6.97 mₑ. At the edge's own wavevector, the next band of its spin lies 0.11 eV higher. Among the states within 0.1 eV of the edge, that vertical distance falls to about 0.01 eV. The other spin's edge lies about 1.69 eV higher.", "Holes, whose edge lies at Γ: 48.3 mₑ at 7° from b, 240 at 12° from [101] and 690 at 11° from [10−1], with a harmonic mean of 110. Within the layers the mass runs from 48.5 mₑ at 5° from b to 390 at 5° from the normal to the bc plane, with a harmonic mean of 86, or 49.2 with the heavier counted as 50. Their density-of-states mass, that of one band with both spins which would hold as many carriers as all their valleys do, is 16.8 mₑ. At the edge's own wavevector, the next band of its spin lies 0.02 eV lower. Among the states within 0.1 eV of the edge, that vertical distance falls to zero. The other spin's edge lies about 1.71 eV lower.", "The gap of these bands, 0.84 eV, is well under HSE06's, 3.01, so their edges may be other states than the real ones, or have other shapes.", "The remaining notes are on the crystal's structure and ground state.", "The crystal's relaxation began in space group C2/c with 12 atoms in the primitive cell, and didn't keep that symmetry.", "The ground state's moments on plutonium are the spins alone, without the orbital moments that spin–orbit coupling brings. The real moments on plutonium, and their order, may be quite different, or they may vanish.", "The magnetic order is undecided, since the lowest states are too close to rank with confidence.", "The gap depends on the order: in r²SCAN+rVV10 and on the same k-points, another state, with opposed spins and no net moment, has a gap that is 0.13 eV wider."], "on_the_method": {"known_error": "We have no test on magnets or on bands as narrow as its electrons' and holes', whose masses depend strongly on the functional, and whose real carriers often hop as small polarons."}}, "run_times": {"this_property": ["r²SCAN+rVV10 single point with band energies, 4 runs (12 atoms, 112 k-points, spin-polarised): from 6.3 min (bands at 74 k-points) to 7.1 min (bands at 320 k-points) on 16 vCPUs (Intel Xeon), summing to 27 min.", "BoltzTraP2, band interpolation and Boltzmann transport (12 atoms, 9 bands, 337 irreducible k-points): 5 s on 4 vCPUs (AMD EPYC).", "Together these used 7.2 vCPU-hours."]}}